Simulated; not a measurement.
{"material": "amorphous Sc₀.₆Zr₀.₄O₁.₇ on monolayer WSe₂", "family": "amorphous insulators on monolayer channels", "design": {"channel": "WSe2", "host": "Sc", "guest": "Zr", "share": 0.4, "nitrogen": 0}, "what": "one periodic stack of amorphous Sc₀.₆Zr₀.₄O₁.₇ and monolayer WSe₂, with two interfaces", "formula": "Sc28W12Zr19H8O84Se24", "method": "A stack is periodic, with one perfect trigonal prismatic sheet of 12 formula units between the two faces of a film of the insulator. The film was melted and quenched alone by the learned potential PET-MAD, with every mass set to 25 u, and four hydrogens on each face, which extra anions balance (two H₂O in an oxide). Restraints kept it within 21 Å, the anions apart, and each hydrogen on an anion near its face. That potential, with D3's dispersion, laid the sheet on the film and set the stack's height. Then r²SCAN+rVV10 relaxed its atoms for up to about eight steps at Γ, and r²SCAN at one other k-point lined up the sheet and the film's middle by the potentials at their atoms. The insulator's edges are medians over 6 cells of the glass alone, which PET-MAD quenched and r²SCAN relaxed. They are from PBE0 with 1/ε∞ of exact exchange, in one snapshot of PET-MAD's zero-point and 300 K vibrations. The sheet is cut from the 2H crystal, as r²SCAN+rVV10 relaxes that. Its edges are the free sheet's in HSE06, each moved as spin–orbit coupling moves r²SCAN's. The code is our DFT code, but for the crystal, the spin–orbit shifts and the glass's ε∞, which are VASP's.", "check_against_measurements": {"summary": "This method failed its check, against 20 barriers for holes by photoemission on MoS₂ and WS₂ of one or more layers. A change of insulator was 1.31 eV off (root mean square), where 0.5 was allowed and predicting no change gives 1.28. The values were 1.0 eV off, and the worst, one each of TiO₂ and ZnO, 2.5 eV. Three changes of channel on silica were 0.95 eV off, against 0.57. Six conduction edges by internal photoemission were from 0.4 eV too low to 1.4 eV too high. These figures are from before hydrogen was tethered to the anions in the melt. The channel's gap, which the barrier for electrons subtracts, is unchecked, as are the density, the permittivity and the bonds.", "properties": {}}, "caveats": ["The barriers rest on the dipoles of the film's faces, which the potential and the assumed amount of hydrogen set, and the standard errors leave that out. The potential feels no long-range field, and nothing keeps a film unpolarised. So a stack's barriers are for the film's middle, between faces whose own can differ by 2 eV. An insulator that is grown on a sheet may meet it quite differently, and its screening of the sheet's gap isn't included.", "A stack has a gap if r²SCAN gives it over 0.3 eV at its one k-point. The others are averaged in, and the mean is unsound if they are the majority.", "By our own rule, a cell is partly crystallised if its cations' strongest Bragg peak is over half a perfect crystal's. Glassy ones have 0.15 to 0.4 of it, and some lie between.", "The hybrid's gaps of these glasses can miss those of real films by about 2 eV either way. Silica's is 9.9 eV against a measured 8.9 (Afanas'ev and Stesmans, 2000).", "The quick quench leaves defects in some films, such as molecules of water, or silicon with under four anions."], "this_stack": {"electron_barrier_ev": 1.371, "hole_barrier_ev": 2.502, "r2scan_gap_at_one_k_point_ev": 2.271}, "mean_of_all_stacks": {"electron_barrier_ev": 1.567, "hole_barrier_ev": 2.307, "percent_with_a_gap": 100.0}, "partly_crystallised": false, "strongest_bragg_peak_of_the_cations": 0.452, "closest_pair_across_without_hydrogen": {"atoms": "Se–O", "angstrom": 3.05}, "hydrogens_on_no_anion": 0, "oxygens_with_two_or_more_hydrogens": 1, "quench_ps": 14.1, "structure_from_learned_potential": {"lattice_angstrom": [[11.424, 0.0, 0.0], [-5.712, 9.894, 0.0], [0.0, 0.0, 23.56]], "sites_fractional": [["W", 0.1462, 0.6655, 0.07], ["Se", 0.8133, 0.3309, 0.998], ["Se", 0.8137, 0.3341, 0.1373], ["W", 0.3124, 0.9971, 0.0695], ["Se", 0.9811, 0.6655, 0.9982], ["Se", 0.9787, 0.6645, 0.1399], ["W", 0.1435, 0.1619, 0.0701], ["Se", 0.8126, 0.8295, 0.9979], ["Se", 0.8122, 0.8309, 0.1395], ["W", 0.3133, 0.4985, 0.0707], ["Se", 0.9796, 0.163, 0.998], ["Se", 0.9763, 0.1623, 0.14], ["W", 0.4783, 0.8295, 0.0684], ["Se", 0.1455, 0.4975, 0.0008], ["Se", 0.1449, 0.4971, 0.1404], ["W", 0.4804, 0.3316, 0.0702], ["Se", 0.1462, 0.9975, 0.999], ["Se", 0.1456, 0.9963, 0.1403], ["W", 0.646, 0.6639, 0.069], ["Se", 0.3106, 0.3301, 0.0015], ["Se", 0.3121, 0.3301, 0.1407], ["W", 0.8123, 0.9964, 0.0682], ["Se", 0.4784, 0.6624, 0.9984], ["Se", 0.4807, 0.6654, 0.1402], ["W", 0.6461, 0.1638, 0.0684], ["Se", 0.3118, 0.831, 0.9984], ["Se", 0.314, 0.8314, 0.14], ["W", 0.813, 0.4998, 0.0682], ["Se", 0.4792, 0.1651, 0.9994], ["Se", 0.4805, 0.1637, 0.1399], ["W", 0.9791, 0.8307, 0.0691], ["Se", 0.6449, 0.497, 0.9983], ["Se", 0.6472, 0.4987, 0.14], ["W", 0.979, 0.3291, 0.0691], ["Se", 0.6454, 0.997, 0.9976], ["Se", 0.6453, 0.9957, 0.1379], ["O", 0.7825, 0.8296, 0.6005], ["Zr", 0.0465, 0.3638, 0.3631], ["O", 0.9013, 0.9317, 0.8634], ["Sc", 0.8153, 0.0619, 0.4017], ["O", 0.6609, 0.128, 0.4122], ["Sc", 0.2559, 0.3577, 0.7649], ["O", 0.8406, 0.3452, 0.5331], ["O", 0.547, 0.5222, 0.67], ["Zr", 0.0317, 0.7086, 0.6213], ["Sc", 0.035, 0.9539, 0.3915], ["O", 0.3579, 0.7058, 0.2751], ["Zr", 0.8674, 0.9054, 0.6835], ["O", 0.225, 0.5234, 0.7677], ["O", 0.1952, 0.8459, 0.5537], ["O", 0.1978, 0.822, 0.6729], ["O", 0.3689, 0.8595, 0.404], ["O", 0.312, 0.3298, 0.457], ["O", 0.3445, 0.0167, 0.4716], ["O", 0.0787, 0.6435, 0.793], ["Zr", 0.3782, 0.1586, 0.8173], ["O", 0.0533, 0.085, 0.714], ["Sc", 0.1818, 0.4512, 0.6179], ["O", 0.5956, 0.8021, 0.8365], ["O", 0.931, 0.0789, 0.5222], ["Sc", 0.7241, 0.6219, 0.6235], ["O", 0.8281, 0.258, 0.7379], ["O", 0.4243, 0.7736, 0.7544], ["O", 0.0749, 0.7897, 0.3841], ["O", 0.4728, 0.2718, 0.385], ["O", 0.8087, 0.5958, 0.3015], ["O", 0.8744, 0.7059, 0.6795], ["Zr", 0.2909, 0.2783, 0.3732], ["O", 0.2271, 0.0795, 0.3607], ["O", 0.8919, 0.3873, 0.8567], ["O", 0.8469, 0.912, 0.3751], ["Sc", 0.3726, 0.6857, 0.4394], ["O", 0.0087, 0.5721, 0.6865], ["O", 0.7227, 0.209, 0.6213], ["Sc", 0.0715, 0.4725, 0.8266], ["O", 0.9843, 0.3334, 0.6438], ["Zr", 0.6206, 0.9554, 0.7788], ["O", 0.2248, 0.3484, 0.6791], ["Zr", 0.592, 0.4539, 0.7518], ["O", 0.0472, 0.8976, 0.4707], ["Zr", 0.1845, 0.825, 0.4604], ["O", 0.2525, 0.5118, 0.3935], ["O", 0.6782, 0.7862, 0.7178], ["Sc", 0.3156, 0.0613, 0.5576], ["O", 0.824, 0.0069, 0.7664], ["O", 0.1667, 0.1029, 0.5412], ["O", 0.454, 0.4552, 0.3273], ["O", 0.0532, 0.2663, 0.7912], ["O", 0.501, 0.6266, 0.4743], ["O", 0.8736, 0.2031, 0.3396], ["Sc", 0.1168, 0.2168, 0.4935], ["Sc", 0.5428, 0.9944, 0.4818], ["O", 0.9148, 0.7117, 0.5548], ["O", 0.1119, 0.592, 0.5796], ["Sc", 0.9326, 0.5935, 0.3655], ["O", 0.4806, 0.0492, 0.3172], ["O", 0.6429, 0.8987, 0.4478], ["O", 0.25, 0.5559, 0.8761], ["Zr", 0.6858, 0.1896, 0.319], ["O", 0.9493, 0.3285, 0.4408], ["O", 0.6435, 0.4183, 0.4914], ["O", 0.0879, 0.3525, 0.5402], ["Sc", 0.3331, 0.7867, 0.5935], ["O", 0.3672, 0.0407, 0.8807], ["Sc", 0.8755, 0.1944, 0.5732], ["O", 0.4263, 0.7981, 0.5176], ["Sc", 0.9203, 0.6527, 0.7584], ["Sc", 0.7623, 0.7978, 0.8113], ["Zr", 0.0323, 0.484, 0.5058], ["O", 0.3894, 0.2982, 0.7384], ["O", 0.0685, 0.1637, 0.4091], ["O", 0.4451, 0.9949, 0.6062], ["Zr", 0.7851, 0.6188, 0.4877], ["Zr", 0.4586, 0.4377, 0.5148], ["O", 0.7552, 0.3759, 0.3703], ["Zr", 0.3837, 0.3217, 0.6469], ["Zr", 0.7401, 0.3131, 0.454], ["O", 0.3274, 0.0314, 0.7513], ["Zr", 0.8347, 0.3829, 0.6741], ["O", 0.6809, 0.0041, 0.547], ["O", 0.4926, 0.7112, 0.3655], ["O", 0.5726, 0.3085, 0.8088], ["O", 0.9737, 0.868, 0.7627], ["O", 0.2959, 0.6335, 0.656], ["O", 0.2134, 0.1749, 0.8233], ["Zr", 0.3469, 0.5517, 0.3169], ["O", 0.6253, 0.3205, 0.2759], ["O", 0.5924, 0.1776, 0.5084], ["O", 0.5654, 0.2961, 0.6691], ["O", 0.0328, 0.5134, 0.3329], ["O", 0.5301, 0.7904, 0.6169], ["O", 0.8423, 0.0614, 0.6485], ["Sc", 0.4573, 0.0951, 0.6829], ["O", 0.7835, 0.8002, 0.4873], ["Sc", 0.159, 0.9797, 0.7009], ["O", 0.7285, 0.1523, 0.2418], ["Zr", 0.9704, 0.9269, 0.5463], ["Sc", 0.6722, 0.7567, 0.4063], ["O", 0.1912, 0.3431, 0.3147], ["O", 0.3468, 0.4367, 0.581], ["O", 0.4613, 0.5373, 0.774], ["Sc", 0.4085, 0.6491, 0.8181], ["O", 0.2992, 0.1127, 0.6455], ["O", 0.4298, 0.3552, 0.8782], ["O", 0.0346, 0.9156, 0.629], ["Sc", 0.4582, 0.8601, 0.3265], ["Sc", 0.6247, 0.4445, 0.3424], ["O", 0.6677, 0.9756, 0.3265], ["O", 0.7264, 0.6097, 0.403], ["O", 0.9084, 0.546, 0.457], ["O", 0.7394, 0.6172, 0.7994], ["O", 0.1809, 0.6464, 0.4653], ["Sc", 0.9625, 0.207, 0.71], ["Zr", 0.0133, 0.0621, 0.8071], ["O", 0.6245, 0.0899, 0.8279], ["Sc", 0.4846, 0.6709, 0.6906], ["Sc", 0.3933, 0.0733, 0.3853], ["Sc", 0.6425, 0.3046, 0.5751], ["O", 0.5724, 0.018, 0.7076], ["Sc", 0.2096, 0.6764, 0.7267], ["Sc", 0.7427, 0.2875, 0.8078], ["O", 0.7869, 0.4851, 0.6119], ["O", 0.6303, 0.5969, 0.5502], ["O", 0.7753, 0.4534, 0.7426], ["Sc", 0.6332, 0.9981, 0.6306], ["O", 0.4493, 0.2818, 0.567], ["Zr", 0.6242, 0.7973, 0.5348], ["H", 0.7367, 0.2172, 0.2138], ["H", 0.7232, 0.9791, 0.295], ["H", 0.5529, 0.2713, 0.2494], ["H", 0.8215, 0.567, 0.2647], ["H", 0.4399, 0.0211, 0.8833], ["H", 0.2505, 0.5628, 0.917], ["H", 0.5217, 0.3998, 0.8921], ["H", 0.3735, 0.3421, 0.9114]]}, "structure_after_r2scan": {"lattice_angstrom": [[11.424, 0.0, 0.0], [-5.712, 9.894, 0.0], [0.0, 0.0, 23.56]], "sites_fractional": [["W", 0.103, 0.6815, 0.0655], ["Se", 0.7694, 0.3473, 0.994], ["Se", 0.7708, 0.3497, 0.1344], ["W", 0.2698, 0.0143, 0.0656], ["Se", 0.9372, 0.6821, 0.9939], ["Se", 0.9365, 0.6818, 0.1362], ["W", 0.1018, 0.1795, 0.0653], ["Se", 0.77, 0.8478, 0.9939], ["Se", 0.7701, 0.8487, 0.1361], ["W", 0.2699, 0.5155, 0.0654], ["Se", 0.9364, 0.1803, 0.9934], ["Se", 0.9362, 0.1802, 0.136], ["W", 0.4359, 0.8477, 0.0649], ["Se", 0.1015, 0.5148, 0.9948], ["Se", 0.1026, 0.5139, 0.1363], ["W", 0.4375, 0.3483, 0.0663], ["Se", 0.1038, 0.0142, 0.994], ["Se", 0.1027, 0.0141, 0.1363], ["W", 0.6038, 0.6818, 0.0652], ["Se", 0.2695, 0.3471, 0.9958], ["Se", 0.269, 0.3479, 0.1363], ["W", 0.7697, 0.0144, 0.0647], ["Se", 0.4378, 0.6821, 0.9944], ["Se", 0.4369, 0.6817, 0.1361], ["W", 0.6027, 0.1804, 0.0653], ["Se", 0.2689, 0.8478, 0.9943], ["Se", 0.2701, 0.8475, 0.1365], ["W", 0.7706, 0.5159, 0.0648], ["Se", 0.4365, 0.182, 0.9954], ["Se", 0.4369, 0.1808, 0.1369], ["W", 0.9366, 0.8481, 0.065], ["Se", 0.6034, 0.5147, 0.9946], ["Se", 0.6046, 0.5159, 0.1365], ["W", 0.9367, 0.3465, 0.0648], ["Se", 0.6026, 0.0145, 0.9937], ["Se", 0.6021, 0.0127, 0.1357], ["O", 0.7942, 0.8261, 0.6016], ["Zr", 0.0591, 0.3572, 0.3641], ["O", 0.9097, 0.9257, 0.8648], ["Sc", 0.8277, 0.0583, 0.4036], ["O", 0.6739, 0.1231, 0.4132], ["Sc", 0.2675, 0.354, 0.7659], ["O", 0.8522, 0.3418, 0.5346], ["O", 0.5589, 0.5174, 0.6712], ["Zr", 0.0436, 0.7051, 0.6225], ["Sc", 0.0463, 0.9475, 0.3919], ["O", 0.3691, 0.7009, 0.277], ["Zr", 0.8788, 0.9004, 0.6849], ["O", 0.2356, 0.5188, 0.7678], ["O", 0.206, 0.8416, 0.5546], ["O", 0.2096, 0.8186, 0.6745], ["O", 0.3827, 0.8566, 0.4055], ["O", 0.3239, 0.3239, 0.4589], ["O", 0.3564, 0.0125, 0.4727], ["O", 0.0877, 0.6354, 0.7939], ["Zr", 0.3893, 0.1537, 0.8194], ["O", 0.064, 0.0802, 0.7159], ["Sc", 0.1942, 0.4462, 0.6189], ["O", 0.6043, 0.7957, 0.8372], ["O", 0.9424, 0.0743, 0.5228], ["Sc", 0.7362, 0.619, 0.6246], ["O", 0.8433, 0.258, 0.74], ["O", 0.4347, 0.7686, 0.7555], ["O", 0.086, 0.7855, 0.385], ["O", 0.4857, 0.2685, 0.3871], ["O", 0.8209, 0.5911, 0.3024], ["O", 0.8861, 0.7008, 0.6805], ["Zr", 0.303, 0.275, 0.375], ["O", 0.2398, 0.0758, 0.3627], ["O", 0.9019, 0.3793, 0.8582], ["O", 0.8578, 0.9078, 0.3771], ["Sc", 0.384, 0.6814, 0.4405], ["O", 0.0207, 0.5679, 0.6874], ["O", 0.7348, 0.205, 0.6227], ["Sc", 0.0797, 0.4606, 0.8269], ["O", 0.9961, 0.328, 0.6447], ["Zr", 0.6298, 0.9499, 0.7803], ["O", 0.237, 0.3444, 0.6805], ["Zr", 0.602, 0.4495, 0.7539], ["O", 0.0568, 0.8923, 0.4717], ["Zr", 0.196, 0.8212, 0.4611], ["O", 0.2645, 0.5048, 0.3958], ["O", 0.6894, 0.781, 0.7189], ["Sc", 0.3275, 0.0565, 0.5585], ["O", 0.8331, 0.0028, 0.7674], ["O", 0.1767, 0.0957, 0.5428], ["O", 0.4659, 0.4507, 0.3294], ["O", 0.0656, 0.2626, 0.7926], ["O", 0.5125, 0.6219, 0.4751], ["O", 0.8863, 0.1969, 0.3411], ["Sc", 0.1294, 0.2122, 0.495], ["Sc", 0.555, 0.99, 0.4824], ["O", 0.9243, 0.7065, 0.5567], ["O", 0.1241, 0.5885, 0.5808], ["Sc", 0.945, 0.5882, 0.3658], ["O", 0.4967, 0.0474, 0.3182], ["O", 0.6542, 0.8938, 0.4487], ["O", 0.2569, 0.5323, 0.8764], ["Zr", 0.7013, 0.1879, 0.3182], ["O", 0.9594, 0.3248, 0.4418], ["O", 0.6557, 0.4144, 0.4926], ["O", 0.0986, 0.3477, 0.5411], ["Sc", 0.3441, 0.7813, 0.5943], ["O", 0.3901, 0.0385, 0.8816], ["Sc", 0.8869, 0.1903, 0.5742], ["O", 0.4382, 0.7936, 0.5186], ["Sc", 0.9303, 0.6479, 0.7602], ["Sc", 0.7716, 0.792, 0.8125], ["Zr", 0.0435, 0.4798, 0.5067], ["O", 0.4001, 0.293, 0.7401], ["O", 0.0804, 0.1615, 0.4105], ["O", 0.4563, 0.9902, 0.607], ["Zr", 0.7972, 0.6145, 0.4887], ["Zr", 0.472, 0.4331, 0.5158], ["O", 0.7667, 0.3709, 0.3709], ["Zr", 0.3957, 0.3165, 0.648], ["Zr", 0.7526, 0.3084, 0.4548], ["O", 0.3393, 0.0278, 0.7528], ["Zr", 0.8482, 0.38, 0.6754], ["O", 0.6929, 0.0, 0.5481], ["O", 0.5043, 0.7078, 0.3668], ["O", 0.5826, 0.3071, 0.812], ["O", 0.9788, 0.8616, 0.7638], ["O", 0.3073, 0.6286, 0.6572], ["O", 0.2202, 0.1615, 0.8247], ["Zr", 0.3585, 0.5468, 0.3185], ["O", 0.632, 0.3151, 0.2771], ["O", 0.6054, 0.1731, 0.5094], ["O", 0.5738, 0.2882, 0.6698], ["O", 0.0456, 0.5072, 0.3344], ["O", 0.5412, 0.7853, 0.6181], ["O", 0.8537, 0.0571, 0.6496], ["Sc", 0.4674, 0.088, 0.6842], ["O", 0.7943, 0.7949, 0.4883], ["Sc", 0.171, 0.9769, 0.7022], ["O", 0.7611, 0.1761, 0.2405], ["Zr", 0.9805, 0.9217, 0.5476], ["Sc", 0.6828, 0.751, 0.4075], ["O", 0.2035, 0.3392, 0.3156], ["O", 0.3569, 0.4296, 0.5815], ["O", 0.4719, 0.535, 0.7741], ["Sc", 0.4169, 0.6436, 0.8198], ["O", 0.3098, 0.1078, 0.6468], ["O", 0.424, 0.3519, 0.8761], ["O", 0.0461, 0.9116, 0.6308], ["Sc", 0.4713, 0.8561, 0.3274], ["Sc", 0.6357, 0.4399, 0.3431], ["O", 0.68, 0.9732, 0.3249], ["O", 0.7379, 0.6044, 0.4042], ["O", 0.9213, 0.543, 0.4577], ["O", 0.7499, 0.6118, 0.8007], ["O", 0.1926, 0.6428, 0.4664], ["Sc", 0.973, 0.2016, 0.711], ["Zr", 0.0218, 0.0563, 0.8086], ["O", 0.6324, 0.0858, 0.8279], ["Sc", 0.4951, 0.6649, 0.6925], ["Sc", 0.407, 0.0705, 0.386], ["Sc", 0.6546, 0.2995, 0.5763], ["O", 0.5857, 0.0139, 0.7085], ["Sc", 0.2203, 0.6722, 0.7284], ["Sc", 0.7522, 0.2847, 0.8092], ["O", 0.797, 0.48, 0.6135], ["O", 0.6415, 0.5933, 0.5515], ["O", 0.7844, 0.4481, 0.7435], ["Sc", 0.6452, 0.9933, 0.6315], ["O", 0.461, 0.2761, 0.5679], ["Zr", 0.6354, 0.7924, 0.5359], ["H", 0.752, 0.2364, 0.2145], ["H", 0.7386, 0.9671, 0.297], ["H", 0.556, 0.2661, 0.2521], ["H", 0.833, 0.5652, 0.2648], ["H", 0.4698, 0.0285, 0.8807], ["H", 0.2587, 0.5391, 0.9171], ["H", 0.509, 0.4039, 0.8961], ["H", 0.3531, 0.3385, 0.9026]]}, "definitions": "The barrier for holes is the channel's valence edge less the insulator's, and that for electrons is the insulator's conduction edge less the channel's. By our own rule, the glass's valence edge passes over one filled level for every 20 anions, which in oxides usually puts it 0.2 to 0.7 eV under the highest, and with nitrogen can put it further. Its conduction edge passes over up to as many empty levels that are spread over fewer than ten atoms.", "run_times": ["r²SCAN and HSE06 on the channel in our DFT code, 2 runs (3 to 12 atoms): 24 to 45 s each on 16 vCPUs (AMD EPYC, Intel Xeon).", "melt, quench and vibrations of the glass with PET-MAD, 6 runs (108 atoms): 1,836 to 2,384 s each on 4 vCPUs (AMD EPYC).", "r²SCAN relaxation of the glass in our DFT code, 6 runs (108 atoms): 117 to 609 s each on 16 vCPUs (AMD EPYC, Intel Xeon).", "levels of the glass in our DFT code, once with HSE06 and twice with dielectric-dependent PBE0, 6 runs (108 atoms): 247 to 283 s each on 16 vCPUs (AMD EPYC).", "melt and quench of the film with PET-MAD, 16 runs (139 atoms): 2,027 to 5,339 s each on 4 vCPUs (AMD EPYC).", "relaxation of the sheet on the film with PET-MAD and D3, 16 runs (175 atoms): 503 to 1,194 s each on 4 vCPUs (AMD EPYC).", "r²SCAN+rVV10 relaxation of the stack in our DFT code, 16 runs (175 atoms): 86 to 347 s each on 16 vCPUs (AMD EPYC)."]}